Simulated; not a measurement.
{"film": "amorphous InGaZnO₄ of low density (4.75 g/cm³)", "defect": "one added H", "method": "Plane-wave PAW DFT in VASP 6.6.1, with the potentials In_d, Ga_d_GW, Zn, O and H, at 450 eV, in a periodic amorphous cell of about 72 metal atoms, made self-consistent at the one k-point (¼, ¼, ¼). Each run begins with a rough one in PBEsol, which in a charged cell gives a BRMIX warning, as it starts from neutral atoms. Every run is a single point at a structure that r²SCAN relaxed in our DFT code, in a cell that a learned potential had quenched. A defect's structure is a minimum from a search about one site. It needn't be the lowest there, nor its charge the stable one. The cell has one defect for about 100 O, and a uniform background cancels any charge. Its O are matched to the perfect film's by the least movement, which also names any vacant site, and a distance from the defect is from the nearest of that site and its H. r²SCAN and LAK are meta-GGAs, and HSE06 is a screened hybrid. A shift is a core electron's binding energy, as XPS sees it, less its element's mean in the perfect cell. An initial-state shift has no hole, and is that of the depth of r²SCAN's 1s level, for the metals too. A shift with the hole comes from the cost in total energy of taking an electron from one atom's O 1s, In 3d, Ga 2p or Zn 2p shell and out of the cell, while the valence electrons relax, without spin, and the atoms and the other core electrons are held. That cost less the 1s level's depth is set against its mean over eight O, or two atoms of that metal, drawn at random from the perfect cell, and the difference is added to the initial-state shift. A defect's cell is aligned with the perfect one on the levels of the half of the atoms that lie furthest from the defect. The atoms described are any hydroxyl's O, the nearest metal to any H on metal and, where electrons are trapped, the nearby metal or pair of metals whose spheres gain most s electrons in r²SCAN. Beside an H, those must also match the metals that hold the electrons in our DFT code. If that leaves no O or no metal, the most changed one is added, which is that within 4 Å whose 1s level the defect moves most, up or down. In, Ga and Zn count as bonded to O within 2.65, 2.35 and 2.5 Å, and to H within 2.45, 2.2 and 2.25, and H to O within 1.3.", "film's_making": "The film is modelled by 8 cubic, periodic and stoichiometric cells of 168 atoms, with no surface and no hydrogen of their own. A learned potential cooled each from a melt, at 10 K/ps from 1,900 to 700 K, in a swollen box that it then released, which left it less dense, with wider voids. r²SCAN relaxed the cells to zero pressure, though a cube keeps a shear stress of about 1 GPa, and aged them: it put a vacancy (neutral, and +2) or a proton at each O, or a hydride beside each metal atom, relaxed, undid that and relaxed again, and kept any form that was over 0.04 eV lower with no O–O or metal–metal bond. A wider search can still find lower ones. A sputtered or ALD film isn't made so, and its structure may differ.", "known_errors": "An initial-state shift can have the wrong sign beside a defect: in our first 450 or so defects, r²SCAN's hole added 0.4 to 1.0 eV at a hydroxyl, and took 0.3 to 1.0 eV from a metal with trapped electrons, 0.2 ± 0.1 from a hydride's metal and 0.1 ± 0.2 from an O beside a vacancy. Beside a charged defect that was alone, with no free carriers, the shifts would be roughly 0.2 eV higher for each positive charge and lower for each negative one, which can be 100% of them, and that isn't added. The few drawn atoms leave the zero of the shifts with a hole unsure by about 0.04 eV, or 8% of a shift of 0.5 eV. In five defects' cells, a cutoff of 600 eV or four k-points moved r²SCAN's shifts by at most 0.01 eV, or 2% of their mean size. Between gases, such shifts were within about 5% of those of PySCF with all electrons, though each metal had only two or three gases. No larger cell was tried, and no second code has repeated a film.", "lab_check": "Against hydroxyls' measured O 1s shifts in eight crystalline hydroxides and oxyhydroxides, r²SCAN's were 14% (0.16 eV) off on average, mostly too small, which passes our bar of 25%. LAK's and HSE06's were 12% off. In amorphous InGaZnO₄, ZnGa₂O₄ and ZnAl₂O₄, seven separations of O 1s from a metal's line, less the same in that metal's own oxide, were 92% (0.23 eV) off in r²SCAN, which misses that bar, though the sources themselves scatter by 0.1 to 0.3 eV. The shifts of metal–metal bonds in GaSe and InSe had the right sign and were 33% too small, but are too few for a test. No shift at a vacancy or a hydride was checked.", "series": "XPS shifts: added H atoms in amorphous InGaZnO₄ of low density (4.75 g/cm³)", "cell": {"name": "cell 1, site 143", "atoms_with_no_defect": "In24 Ga24 Zn24 O96", "side_Å": 13.92, "film's_density_g/cm³": 4.75}, "charge": "−1", "hydrogen_is": "a hydroxyl", "atoms_within_4_Å_of_the_defect_or_described_below,_by_their_numbers_in_this_cell,_xyz_in_Å": "H 168: 0.00 0.00 0.00; O 82: -0.03 0.92 -0.37; O 162: 0.17 -1.70 0.57; Ga 31: -0.93 0.94 -2.07; Zn 51: -1.38 -1.69 1.65; In 3: 1.80 2.13 -0.15; O 161: -2.77 -0.75 0.50; O 75: -1.74 -0.64 -2.48; In 22: 2.33 -1.66 1.25; In 14: 1.88 -0.57 -2.46; O 124: 2.60 1.05 1.47; O 121: 0.62 1.07 -3.03; O 143: 2.87 -1.44 -0.84; Ga 38: -2.97 -1.19 -1.21; In 19: -0.07 -3.39 -0.61; O 98: 0.36 -2.37 -2.51; O 94: 0.76 3.04 1.74; Zn 66: 1.40 1.64 2.96; O 132: 3.21 1.11 -1.67; O 152: -2.90 2.26 1.13; O 90: -2.49 2.00 -2.16; Zn 58: -0.96 3.60 1.15; O 147: -2.10 -0.70 3.29", "about_this_form": ["Its H is bonded as at charge +1, and metals nearby trap the two further electrons. Except in Ga-rich films with no In, such forms nearly always lie over their site's form at +1 in HSE06, even with the Fermi level at the conduction edge.", "The film doesn't go back once this defect is undone, so its changes include a lasting rearrangement."], "atoms": [{"line": "O 1s of atom 82", "is": "a hydroxyl's O", "neighbours_(and_how_many_O_each_metal_has)": "Ga at 1.92 Å (4 O), In at 2.21 Å (5 O); H at 0.992 Å", "from_the_defect_Å": 0.99, "in_the_perfect_film": "Ga at 1.86 Å (4 O), In at 2.08 Å (5 O), In at 2.14 Å (5 O)", "moved_from_there_Å": 0.25, "initial-state_shift_in_r²SCAN_eV": 0.81, "of_which_the_change_from_the_perfect_film_eV": 0.74, "shift_with_the_hole_eV": {"r²SCAN": 1.37, "LAK": 1.53, "HSE06": 1.38}}, {"line": "In 3d of atom 22", "is": "a metal with a share of the trapped electrons", "neighbours": "O at 2.17 and 2.26 Å; nearest metal Zn at 3.33 Å", "from_the_defect_Å": 3.12, "in_the_perfect_film": "O at 2.04, 2.14, 2.14, 2.14 and 2.21 Å; nearest metal Zn at 2.99 Å", "moved_from_there_Å": 1.7, "s_electrons_gained_in_r²SCAN": 0.37, "initial-state_shift_in_r²SCAN_eV": -0.18, "of_which_the_change_from_the_perfect_film_eV": 0.08, "shift_with_the_hole_eV": {"r²SCAN": -0.7, "LAK": -0.61, "HSE06": -0.78}}], "other_atoms_within_4_Å": {"columns": "the atom (and its neighbours), its distance from the defect in Å, its initial-state shift in r²SCAN, and the change in that from the perfect film, in eV", "rows": ["O 162 (In2Zn) 1.80 0.08 0.59", "Ga 31 (4 O) 2.46 0.35 0.32", "Zn 51 (4 O) 2.73 0.17 0.53", "In 3 (5 O) 2.80 0.37 0.19", "O 161 (InGaZn) 2.91 0.06 0.14", "O 75 (InGa2) 3.09 -0.04 0.30", "In 14 (5 O) 3.15 0.36 0.37", "O 124 (InGaZn, was In2GaZn) 3.16 0.59 0.04", "O 121 (InGaZn) 3.27 -0.04 0.05", "O 143 (In2Zn, was In3) 3.31 -0.64 -0.28", "Ga 38 (4 O) 3.43 0.40 0.56", "In 19 (5 O) 3.44 0.45 0.43", "O 98 (In4) 3.47 0.43 0.31", "O 94 (In2Zn2) 3.58 0.44 -0.34", "Zn 66 (4 O) 3.66 0.64 0.38", "O 132 (In2Zn2, was InZn2) 3.78 0.04 0.27", "O 152 (InGa2Zn) 3.84 0.09 -0.20", "O 90 (InGa3) 3.86 0.75 -0.03", "Zn 58 (4 O) 3.90 0.34 -0.25", "O 147 (InGaZn2) 3.96 0.50 0.38"]}, "initial-state_shifts_in_r²SCAN_of_the_cell's_95_O_other_than_a_hydroxyl's": {"mean_change_from_the_perfect_film_of_the_12_within_4_Å_eV": 0.1, "greatest_eV": {"here": 0.88, "at_the_same_sites_in_the_perfect_film": 1.22}, "number_over_+0.8_eV": {"here": 2, "at_the_same_sites_in_the_perfect_film": 2}}, "rough_addition_to_the_shifts_beside_the_defect_if_it_were_alone,_with_no_background_or_free_carriers,_as_a_point_charge_in_the_film's_calculated_static_permittivity_eV": -0.3, "mean_seconds_for_one_hole_on_16_vCPUs,_with_the_last_two_starting_from_r²SCAN's_orbitals": {"the start in PBEsol": 284, "r²SCAN": 466, "LAK": 608, "HSE06": 2494}, "run_times": ["r²SCAN ground state, with core levels and field gradients, in VASP, 2 runs (168 to 169 atoms): 550 to 685 s each on 16 vCPUs (AMD EPYC).", "single points with a core hole in r²SCAN, then LAK, then HSE06, in VASP, 2 runs (169 atoms): 2,468 to 5,241 s each on 16 vCPUs (AMD EPYC, Intel Xeon).", "LAK ground state, with core levels and field gradients, in VASP (169 atoms): 677 s on 16 vCPUs (AMD EPYC).", "HSE06 ground state, with core levels and field gradients, in VASP (169 atoms): 3,242 s on 16 vCPUs (AMD EPYC)."]}